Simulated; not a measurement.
{"series": "P on O's site in SnO2, at each charge, as a scatterer of heat", "what_changes": "the charge", "about": "These values are gathered from the members' own records, and the series may have further members that aren't given here. A pair of members is compared in the methods that have both. The methods disagree on it if two put it in opposite orders, each by more than any stated margin, and it's otherwise too close to tell if one is within that margin. Signs are counted likewise. A percentage is null where the mean size is within the margin. Agreement between methods doesn't show that they're right.", "quantities": [{"quantity": "the thermal resistivity that 1e20 defects per cm³ add at 300 K, in m K/kW"}, {"quantity": "the fall in the conductivity, as a mean over directions, at 300 K with 1e20 defects per cm³, in per cent"}, {"quantity": "the guest's mean stiffness against being moved alone, as a change in per cent from that of the atom that it replaces"}]}